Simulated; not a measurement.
{"formula": "La5Si3C", "space_group": "P6_3/mcm", "property": "electric field gradients and quadrupole couplings", "method": {"name": "r²SCAN", "program": "dft", "known_error": "In our tests on 74 crystals, 83 quadrupole couplings of various elements lay typically 10% from the measured ones, and within 25% four times in five, though small ones can be far off."}, "notes": ["The gradients are for atoms at rest. Vzz is the tensor's principal value of largest size. A coupling is the size of eQVzz/h, for the isotope's tabulated quadrupole moment Q (Stone, IAEA, INDC(NDS)-0833, 2021). A site's number counts its element's sites in the structure's order."], "caution": "Some of these results are doubtful; see the notes after them.", "structure": {"cell": {"a": 8.953, "c": 7.014}, "sites": [["La", "4d", "1/3", "2/3", 0], ["La", "6g", 0.2211, 0, 0.25], ["Si", "6g", 0.5828, 0, 0.25], ["C", "2b", 0, 0, 0]], "relaxed_in": "r²SCAN", "starting_structure": "a guess, made by putting other elements into another crystal's structure, and relaxing or resizing it with learned potentials"}, "values": {"sites": {"La1": {"Vzz_1e21_V_per_m2": 0.8, "asymmetry": 0.0, "Vzz_axis": "along c (towards a neighbouring La)", "isotope": "139La", "quadrupole_coupling_size_MHz": 3.97, "highest_NQR_line_MHz": 0.851}, "La2": {"Vzz_1e21_V_per_m2": -10.3, "asymmetry": 0.33, "Vzz_axis": "at right angles to c", "isotope": "139La", "quadrupole_coupling_size_MHz": 51.3, "highest_NQR_line_MHz": 10.9}, "Si": {"Vzz_1e21_V_per_m2": 3.93, "asymmetry": 0.19}, "C": {"Vzz_1e21_V_per_m2": -0.85, "asymmetry": 0.0}}}, "ground_state": {"method": "r²SCAN", "program": "dft", "energy_above_hull_meV_per_atom": 101, "magnetic_order": "none"}, "notes_on_the_results": {"notes": ["At Si and C, a coarser mesh of k-points may change the gradient by up to a quarter, or by 0.04 × 10²¹ V/m² where it is small."]}, "run_times": {"this_property": ["r²SCAN single point with electric field gradients, 2 runs (18 atoms): 14 s (252 k-points) and 15 s (441 k-points) on 16 vCPUs (Intel Xeon)."]}}